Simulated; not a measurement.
{"material": "amorphous Hf₄₈Y₂₀Al₁₇La₁₅ oxynitride with 50% N", "nominal_atomic_percent": {"Al": 7.11, "Hf": 20.07, "La": 6.27, "N": 29.1, "O": 29.1, "Y": 8.36}, "how_its_cells_were_made": "The learned potential PET-MAD-S 1.6 cooled 6 melts of about 99 atoms (starting temperature 4500 K) at 98 to 300 K/ps, with its pressure corrected to DFT's, to 45% of their starting temperature, and then to 300 K in a few ps. VASP, in r²SCAN+rVV10 without spin, then relaxed each glass's atoms and volume at 0 K. Springs kept the hot anions from pairing. So fast a quench leaves more disorder than a real glass has, and the composition may really crystallise or unmix.", "cell": "Number 3 of 6. One cell's values scatter about the glass's.", "atoms_in_the_cell": {"Al": 7, "Hf": 21, "La": 7, "N": 30, "O": 30, "Y": 8}, "structure": {"method": "A learned potential's quench, last relaxed in r²SCAN+rVV10 by our DFT code.", "cubic_cell_side_angstrom": 11.445, "positions_angstrom": {"Al": [[9.1, 6.08, 1.69], [10.5, 5.72, 10.5], [2.82, 7.95, 6.85], [0.73, 7.01, 1.62], [6.95, 5.2, 2.82], [4.86, 4.17, 8.69], [9.74, 8.89, 1.51]], "Hf": [[6.02, 6.41, 11.36], [2.29, 1.79, 3.44], [9.6, 3.06, 3.16], [9.58, 3.23, 8.87], [0.8, 4.71, 3.46], [1.54, 8.04, 4.32], [5.65, 1.87, 2.64], [4.55, 7.48, 8.76], [11.43, 8.37, 10.66], [1.29, 2.68, 9.24], [3.38, 8.09, 0.65], [2.9, 1.08, 0.36], [0.73, 5.81, 8.14], [7.88, 9.37, 6.52], [7.41, 3.69, 11.08], [11.34, 1.98, 0.69], [5.29, 10.45, 0.24], [7.93, 0.4, 0.97], [1.48, 11.33, 5.87], [1.58, 10.14, 2.06], [7.29, 5.93, 8.13]], "La": [[9.55, 6.41, 4.98], [2.71, 10.42, 9.16], [7.42, 2.38, 6.32], [6.85, 8.79, 2.84], [3.95, 5.45, 3.0], [10.14, 11.12, 4.01], [3.24, 2.9, 6.55]], "N": [[3.18, 0.7, 4.96], [9.59, 1.54, 1.7], [0.24, 6.73, 3.55], [10.58, 6.42, 0.71], [7.81, 2.37, 9.62], [6.04, 6.6, 3.63], [7.11, 10.94, 10.73], [3.02, 3.81, 8.86], [5.84, 4.59, 10.21], [0.05, 3.83, 7.78], [9.02, 9.83, 8.13], [1.55, 1.31, 7.41], [7.46, 5.53, 0.99], [4.45, 8.79, 7.26], [1.67, 7.4, 11.32], [10.79, 7.05, 9.17], [10.77, 2.0, 10.08], [5.37, 5.67, 7.53], [4.17, 6.19, 0.71], [3.18, 10.38, 0.74], [6.16, 11.29, 1.92], [2.58, 8.21, 2.6], [8.73, 4.9, 3.17], [2.36, 3.7, 4.29], [6.58, 7.31, 9.58], [7.68, 7.34, 6.7], [0.08, 9.04, 1.39], [3.78, 2.0, 2.01], [2.54, 6.89, 8.32], [1.23, 0.74, 1.73]], "O": [[1.75, 5.4, 1.8], [3.11, 7.13, 5.28], [1.78, 2.88, 11.41], [8.8, 10.29, 2.12], [6.66, 11.41, 7.07], [4.17, 8.89, 10.21], [6.06, 1.41, 4.59], [10.97, 11.02, 6.45], [9.17, 1.83, 4.68], [0.53, 1.18, 4.5], [9.37, 9.11, 5.27], [0.07, 6.83, 6.44], [10.73, 4.09, 4.68], [6.97, 2.3, 1.09], [9.47, 1.75, 7.43], [5.82, 3.87, 3.06], [1.77, 0.74, 10.1], [4.49, 0.51, 10.42], [8.92, 7.67, 2.52], [5.75, 8.5, 0.78], [5.36, 2.66, 7.72], [9.48, 8.94, 11.23], [8.37, 4.36, 7.31], [1.7, 9.28, 6.48], [0.92, 10.01, 4.06], [0.53, 4.82, 10.08], [6.3, 9.35, 5.03], [11.38, 3.41, 2.18], [0.4, 9.78, 9.24], [9.03, 4.79, 10.14]], "Y": [[6.29, 0.93, 9.13], [10.93, 8.75, 7.36], [10.46, 0.14, 8.59], [11.06, 2.46, 6.11], [5.53, 7.22, 5.7], [2.47, 5.04, 11.09], [7.93, 9.06, 9.86], [5.16, 11.11, 5.52]]}}, "density": {"method": "The volume that VASP's r²SCAN+rVV10 gave after the learned potential's quench.", "known_error": "It was 4% from the measured density (root mean square) in 45 oxide glasses and dense films.", "g_per_cm3": 7.22}, "thermal_conductivity": {"method": "Calculated by the harmonic theory of Allen and Feldman, in r²SCAN+rVV10 without spin, by our plane-wave PAW DFT code. That relaxed the cell's atoms again at its volume, to 0.003 eV/Å, and found its force constants by perturbation theory, at 500 eV and Γ. They were interpolated to 4×4×4 wavevectors, with the long-ranged forces of the Born charges. A mode's diffusivity sums its couplings to the others by the heat flux, and we gave that sum's delta function a Gaussian's standard deviation of 1.1 meV, which is four spacings of the lower half of the modes. The modes have Bose–Einstein statistics, and the structure is frozen at every temperature. Anharmonicity, the long free paths of sound waves, any electrons' heat and a film's interfaces are left out.", "known_error": "It usually reads low, and it failed its check on films. For about 55 bulk oxide glasses at room temperature, it gave a median 0.8 of the measured value, and 0.65 to 1.1 for eight in ten. About a quarter of those were measured as diffusivities, which we multiplied by our own heat capacities. For 19 oxide and nitride films the median was 0.8 too, but that range was 0.5 to 1.6, and it predicted the changes between one laboratory's films no better than assuming none. In–Zn and In–Ga–Zn oxides read 0.45 to 0.75, and no oxide of Hf or Zr could be checked. Other temperatures are nearly unchecked, and the cold values can be much lower still, as Si₃N₄'s was at 100 K.", "at_300_k_w_per_m_k": 0.719, "along_x_y_and_z_at_300_k_w_per_m_k": [0.728, 0.721, 0.708], "by_temperature_w_per_m_k": {"100 K": 0.376, "150 K": 0.501, "200 K": 0.597, "250 K": 0.668, "300 K": 0.719, "400 K": 0.783, "500 K": 0.819, "600 K": 0.841}}, "dielectric_response": {"method": "Perturbation theory in r²SCAN+rVV10 by our DFT code, on a shifted 2×2×2 mesh, with the ions' part from the harmonic modes at Γ. One soft mode can dominate that part in a cell.", "known_error": "These weren't themselves checked against measurements. In 356 oxide cells both constants were a median 2% above those of a method in VASP, whose static constant erred by about 25% against measured oxides. That one was 1.6 to 1.8 times too high for five of nine films with much La or Zr, and only 0.4 to 0.6 of the four highest measured constants, those of Nb₂O₅, SrTa₂O₆, LaLuO₃ and a bismuth borate.", "electronic_dielectric_constant": 5.25, "static_dielectric_constant": 21.5, "mean_born_charges_e": {"Al": 2.66, "Hf": 4.41, "La": 4.24, "N": -3.1, "O": -2.6, "Y": 3.74}}, "notes_on_the_results": {"remarks": ["1 of the 6 melts showed Bragg peaks at first, and ended amorphous only when cooled again, faster."]}, "run_times": ["r²SCAN+rVV10 relaxation, perturbation theory with a field and Allen–Feldman sums in our DFT code (103 atoms): 1,104 s on 16 vCPUs (AMD EPYC)."]}